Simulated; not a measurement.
{"formula": "CaNi5", "space_group": "Imma", "property": "magnetic ground state among collinear orders", "method": {"name": "r²SCAN", "program": "dft", "known_error": "On metals of V to Ni other than oxides and halides in our tests, it told rightly whether a magnet has a net moment or is an antiferromagnet in 82 of 96, made strong magnets' net moments 14% too large on average, and gave moments to 13 of 22 that have no magnetic order. Its competing phases and elements may have used any of our builds. Put on one zero, their energies agreed within 0.13 meV per atom in nine of ten, but about one magnetic run in fifty ended in another state."}, "notes": ["The moments are spins alone, and a site's is that within a sphere whose radius is about 0.4 of its atom's shortest bond.", "A label such as Ni1 counts that element's sites, in the structure's order.", "Moments that are too large can reverse the polarisation's sign, as they do in iron.", "In our tests r²SCAN made most magnetic metals' net moments too large, a few by over half. A weak moment can be several times too large, and even a large one may not be real."], "caution": "Some of these results are doubtful; see the notes after them.", "structure": {"cell": {"a": 7.777, "b": 8.459, "c": 4.884}, "sites": [["Ca", "4e", 0, 0.25, 0.748], ["Ni", "4c", 0.25, 0.25, 0.25], ["Ni", "8f", 0.251, 0, 0], ["Ni", "8h", 0, 0.0833, 0.2469]], "relaxed_in": "r²SCAN", "starting_structure": "a calculated one from the Materials Project"}, "values": {"magnetic_order": "ferromagnetic", "kind_of_order_is_decided_in_this_method": true, "net_moment_μB_per_formula_unit": 2.58, "magnetisation_T": 0.37, "site_moments_μB": {"Ca": -0.05, "Ni1": 0.62, "Ni2": 0.62, "Ni3": 0.57}, "spin_polarisation_at_fermi_level_percent": -69, "list_of_orders": [{"order": "parallel spins", "energy_meV_per_magnetic_atom": 0}, {"order": "spins opposed in none of the Ni3–Ni3 pairs at 2.78 Å, all at 2.82 Å, none of the Ni2–Ni2 pairs at 3.87 Å and none of the Ni3–Ni3 pairs at 3.89 Å (0.5 μB on only 4/5 of the Ni)", "energy_meV_per_magnetic_atom": 31}, {"order": "spins opposed in all of the Ni2–Ni2 pairs at 3.87 Å and all of the Ni1–Ni1 pairs at 3.89 Å (0.5 μB on only 3/5 of the Ni)", "energy_meV_per_magnetic_atom": 35}]}, "ground_state": {"method": "r²SCAN", "program": "dft", "energy_above_hull_meV_per_atom": 1}, "notes_on_the_results": {"notes": ["By their coarse meshes of k-points, the list's energies can be several meV off.", "The polarisation is averaged over about 0.1 eV, and is negative since it favours the minority spin.", "The crystal's structure is within 0.1 Å of space group P6/mmm.", "This is the lowest state found from 19 collinear starts. The list's distances and energies, per Ni, are from rougher runs with fewer k-points, on the structure relaxed from parallel spins. With the two compared states relaxed and with the full k-points, the best other state lies 29 meV per Ni higher. The list leaves out further states, from +42 up."]}}